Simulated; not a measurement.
{"formula": "C15H9NO2", "space_group": "P-1", "property": "band gap", "method": {"name": "HSE06, without phonons or spin–orbit coupling, but for the values that name the coupling", "program": "dft", "known_error": ""}, "structure": {"cell": {"a": 3.652, "b": 11.955, "c": 12.95, "alpha": 115.26, "beta": 92.2, "gamma": 94.83}, "sites": [["C", "2i", 0.0126, 0.4397, 0.1286], ["C", "2i", 0.0183, 0.3355, 0.2529], ["C", "2i", 0.0799, 0.3373, 0.1483], ["C", "2i", 0.1134, 0.563, 0.6613], ["C", "2i", 0.1214, 0.4573, 0.7861], ["C", "2i", 0.1804, 0.4596, 0.6796], ["C", "2i", 0.3147, 0.2607, 0.7383], ["C", "2i", 0.3243, 0.3536, 0.5904], ["C", "2i", 0.3272, 0.0343, 0.6812], ["C", "2i", 0.3785, 0.1571, 0.7662], ["C", "2i", 0.3913, 0.9369, 0.7083], ["C", "2i", 0.4336, 0.9164, 0.0953], ["C", "2i", 0.4413, 0.2552, 0.6276], ["C", "2i", 0.4873, 0.0383, 0.1802], ["C", "2i", 0.5027, 0.819, 0.1217], ["H", "2i", 0.0643, 0.4409, 0.0471], ["H", "2i", 0.0719, 0.2561, 0.2686], ["H", "2i", 0.1716, 0.564, 0.5804], ["H", "2i", 0.1829, 0.2586, 0.0807], ["H", "2i", 0.2324, 0.0147, 0.5944], ["H", "2i", 0.3319, 0.8979, 0.0091], ["H", "2i", 0.3537, 0.8424, 0.6414], ["H", "2i", 0.4553, 0.7233, 0.0577], ["H", "2i", 0.431, 0.1142, 0.1592], ["O", "2i", 0.3432, 0.8157, 0.4265], ["O", "2i", 0.3635, 0.3405, 0.4931], ["N", "2i", 0.1831, 0.3584, 0.8119]], "relaxed_in": "r²SCAN+rVV10", "starting_structure": "a measured one from the Crystallography Open Database"}, "values": {"band_gap_eV": 1.63, "gap_type": "direct", "valence_top_at": "Γ", "conduction_bottom_at": "Γ", "least_direct_gap_eV": 1.63, "band_gap_with_spin_orbit_eV": 1.63}, "ground_state": {"method": "r²SCAN+rVV10", "program": "dft", "energy_above_hull_meV_per_atom": 269, "band_gap_eV": 0.97, "magnetic_order": "none"}, "notes_on_the_results": {"notes": ["Spin–orbit coupling doesn't change the gap in r²SCAN on this structure, and so is taken not to change HSE06's.", "The remaining notes are on the crystal's structure and ground state.", "Its volume ends 8% smaller than in the measured structure from which it began. The calculation leaves out thermal and zero-point expansion."]}, "run_times": {"this_property": ["HSE06 single point with band energies (54 atoms, 32 k-points, bands at 4 k-points): 39 s on 32 vCPUs (AMD EPYC).", "r²SCAN single point, 2 runs (54 atoms): 8 s (24 k-points) and 16 s (90 k-points) on 16 vCPUs (AMD EPYC).", "r²SCAN single point with band energies, 2 runs (54 atoms, 60 k-points): 20 s (bands at 15 k-points) and 42 s (bands at 133 k-points) on 16 vCPUs (Intel Xeon).", "r²SCAN+SOC single point with band energies (54 atoms, 32 k-points, with a search for the band edges over many further k-points): 31 s on 16 vCPUs (AMD EPYC).", "Together these used 52 vCPU-minutes.", "Of these, the runs added for a study of the band edges with spin–orbit coupling (methods run: r²SCAN, r²SCAN+SOC) used 31 vCPU-minutes.", "A calculation may also rest on runs that weren't added for it."]}}